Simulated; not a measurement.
{"step": "CH2NCH2* + O* → CH2NCH* + OH*", "face": "Cu(111)", "about": "Part of a network of reactions for the thermal atomic layer deposition of Cu on itself. The slab was cut from the crystal at rev-vdW-DF2's lattice (a = 3.608 Å), and is 6.2 Å thick, with its lowest 50% of atoms held. In rev-vdW-DF2's tests of this slab with Cl, CO and an adatom, a finer k-mesh than the energies' moved an energy of adsorption by up to 0.02 eV (1.4%), a wider cell (where the site was the same) by 0.03 eV (2.2%), and more held layers by 0.04 eV (3.0%), where the percentages are of those energies' mean size.", "method": "Plane-wave PAW DFT in our DFT code. rev-vdW-DF2 made the structures and vibrations, from starts that learned potentials proposed, and r²SCAN+rVV10, optB88-vdW and RPBE are single points on those structures. optB88-vdW is close kin to rev-vdW-DF2, so their agreement shows little, and RPBE has no dispersion, so it binds large fragments too weakly. A star marks what is adsorbed. Each fragment is alone in its cell on a clean face, where a film that grows is crowded and rough. Energies are electronic, with no zero-point energy unless they say so. The slab is Cu64, with its lowest 32 atoms held, in a cell of 0.90 nm² by 22.5 Å, with a dipole correction. Its k-mesh is 2×2 shifted for structures and 4×4 shifted for energies, which are extrapolated from a Gaussian smearing of 0.2 eV. Each energy had a search for lower electronic states. rev-vdW-DF2's also tested for a magnet, and the other methods have spin only where it found one. Wavenumbers are with the slab held still, so by the reduced mass the stretch of a bond to one of its atoms is too low, by up to about half where that atom is much the lighter. Reactants and products are each at their lowest found, and apart, from runs that aren't among those timed here. Atoms count as bonded within 1.22 times the sum of their covalent radii plus 0.1 Å, and hollows of different stacking aren't told apart.", "search": "The learned potential PET-MAD began 18 scans and 40 guesses with the bonds half made, and refined the lowest, which it also tried at 24 other places. Another learned potential climbed from 32 copies of the lowest tops. DFT tried 3 of the lowest paths, and a lower one may exist. Moves between sites and conformers are taken to be faster than the step. One calculator jumped between all these structures, which is the likely cause of any warning on its trajectory's energy.", "known_errors": ["Against 15 barriers of small molecules on Ru, Rh, Ir and NiAl, derived from measurements (three are those of functionals that match molecular beams, one of them RPBE), the mean absolute error was 0.41 eV (46% of the mean size) in rev-vdW-DF2, 0.50 (55%) in r²SCAN+rVV10, 0.35 (39%) in optB88-vdW and 0.16 (18%) in RPBE. On average rev-vdW-DF2 put the 7 from the gas 0.56 eV (77%) too low, the 5 splittings on the surface 0.29 eV (31%) too low and the 3 recombinations 0.28 eV (22%) too high. In rev-vdW-DF2, 29 differences between them of over 0.2 eV (0.87 on average) were 58% off, and 86% had the right sign. So rev-vdW-DF2 missed our pass mark (0.2 eV and 25%, with differences under 50% off and 85% right in sign). RPBE met it. Trends between faces are barely tested. No measured case had a halogen, a precursor or a large ligand, or was on Mo or a silicide.", "A random 162 steps were searched again on PET-MAD alone, about three times as hard and from another seed. In rev-vdW-DF2 its top was over 0.1 eV lower (about 14% of a typical barrier) in 24, and that much higher in 11. Only 10 of the lower ones were converged saddles that lead to the products, and those were at most 0.5 eV lower.", "As a test of the program alone, VASP made r²SCAN+rVV10 single points on the same structures for 1099 steps of smaller fragments without spin. Its barriers differed from our DFT code's by a mean 0.004 eV (0.6% of their mean size), and by at most 0.03."], "outcome": "The top is a saddle that was converged on DFT's forces, with a negative curvature along its mode. DFT relaxations from its two sides gave the structures before and after it. Those could stop at 0.05 eV/Å, so either may be a shelf and no true minimum.", "top_above_the_reactants_eV": {"rev-vdW-DF2": 0.98, "r²SCAN+rVV10": 1.01, "optB88-vdW": 1.05, "RPBE": 1.04, "range": "0.07 eV, 7% of their mean size (0.07 eV without RPBE)"}, "reaction_energy_eV": {"rev-vdW-DF2": 0.06, "r²SCAN+rVV10": 0.09, "optB88-vdW": 0.08, "RPBE": -0.04, "range": "0.13 eV, of values near zero (0.03 eV without RPBE)", "signs": "differ, but only by RPBE's"}, "rates": {"about": "By transition-state theory, at kT/h over the highest in free energy of the top and the two sides, with no tunnelling, diffusion or count of equivalent paths. Where two fragments meet, a constant is per site, and is to be multiplied by both coverages. The adsorbate's atoms vibrate harmonically on a rigid slab, with imaginary modes and those under 50 cm⁻¹ raised to that, which understates the entropy of what is loosely bound.", "°C": [200, 300, 400], "forward": {"rev-vdW-DF2_zero_point_change_to_the_top_eV": -0.16, "rev-vdW-DF2_prefactor_over_the_top_at_300_°C_per_s": "5.8e+12", "log10_rate_constant_per_s": {"rev-vdW-DF2": [4.0, 5.6, 6.7], "r²SCAN+rVV10": [3.7, 5.3, 6.5], "optB88-vdW": [3.3, 5.0, 6.2], "RPBE": [3.3, 5.0, 6.2], "range": [0.7, 0.6, 0.5], "range_without_RPBE": [0.7, 0.6, 0.5]}}, "backward": {"rev-vdW-DF2_zero_point_change_to_the_top_eV": -0.13, "rev-vdW-DF2_prefactor_over_the_top_at_300_°C_per_s": "3.0e+12", "log10_rate_constant_per_s": {"rev-vdW-DF2": [4.0, 5.5, 6.5], "r²SCAN+rVV10": [4.1, 5.5, 6.6], "optB88-vdW": [3.5, 5.1, 6.2], "RPBE": [2.3, 4.1, 5.3], "range": [1.8, 1.4, 1.3], "range_without_RPBE": [0.6, 0.4, 0.4]}}}, "in_rev-vdW-DF2": {"apart": {"CH2NCH2*": "C to 1 Cu (×2); N to 1 Cu", "O*": "O to 3 Cu", "CH2NCH*": "C to 2 Cu; N to 1 Cu", "OH*": "O to 3 Cu"}, "along_the_path": {"before": {"eV_against_the_top_on_the_structures_mesh": -1.06, "parting_C1–H2_Å": 1.09, "forming_H2–O8_Å": 2.75, "bonded": "C to 1 Cu (×2); N to 1 Cu; O to 3 Cu"}, "top": {"eV_against_the_top_on_the_structures_mesh": 0.0, "parting_C1–H2_Å": 1.44, "forming_H2–O8_Å": 1.23, "bonded": "C to 2 Cu; N to 1 Cu; C to 1 Cu; O to 2 Cu"}, "after": {"eV_against_the_top_on_the_structures_mesh": -0.54, "parting_C1–H2_Å": 2.67, "forming_H2–O8_Å": 0.98, "bonded": "C to 2 Cu; N to 2 Cu; C to 1 Cu; O to 2 Cu"}}, "at_the_top": {"bonds_to_the_slab_Å": {"C1–Cu(s)": [2.15, 2.33], "N4–Cu(s)": [1.96], "C5–Cu(s)": [2.15], "O8–Cu(s)": [1.91, 1.94]}, "own_bonds_Å": {"C1–H3": 1.11, "C1–N4": 1.35, "N4–C5": 1.39, "C5–H6": 1.1, "C5–H7": 1.1, "H2–O8": 1.23}, "bader_charge_e": -1.27, "bader_charges_e": {"C1": 0.13, "H2": 0.43, "H3": 0.03, "N4": -1.14, "C5": 0.23, "H6": 0.05, "H7": 0.03, "O8": -1.03}, "work_function_eV": {"clean": 5.02, "with_it": 4.75}, "d_band_centre_of_the_bonded_atoms_when_clean_eV": -2.44, "largest_move_of_a_slab_atom_Å": 0.15, "wavenumbers_cm-1": "1465i 110 131 199 248 289 331 362 393 467 578 627 771 842 1015 1096 1188 1220 1274 1366 1413 2902 2947 3047", "structure_Å": "C1 0.00 0.00 1.82; H2 -0.49 1.35 1.77; H3 -0.39 -0.75 2.53; N4 1.34 0.02 1.64; C5 2.25 -0.93 2.08; H6 3.21 -0.51 2.40; H7 1.85 -1.74 2.71; O8 -0.76 2.48 1.37; Cu(s) -0.90 0.72 0.00; Cu(s) 0.39 -1.41 0.00; Cu(s) 1.85 0.92 -0.02; Cu(s) 3.00 -1.43 0.13; Cu(s) 0.52 3.10 0.09; Cu(s) -2.15 3.03 0.14"}}, "run_times": ["a search for a fragment's poses with the learned potential PET-MAD (71 atoms): 355 s on 16 vCPUs (AMD EPYC).", "a search for a step's saddles with the learned potential PET-MAD (72 atoms): 1,169 s on 16 vCPUs (AMD EPYC).", "rev-vdW-DF2 search for a saddle and its ends in our DFT code, with the learned potential PET-MAD choosing the steps (72 atoms): 1,879 s on 16 vCPUs (Intel Xeon).", "rev-vdW-DF2 relaxation of a slab in our DFT code (64 atoms): 33 s on 16 vCPUs (AMD EPYC).", "rev-vdW-DF2 single point on a slab in our DFT code, with a search for lower electronic states, 3 runs (64 to 72 atoms): 61 to 383 s each on 16 vCPUs (AMD EPYC, Intel Xeon).", "r²SCAN+rVV10 single point on a slab in our DFT code, with a search for lower electronic states, 2 runs (64 to 72 atoms): 156 to 185 s each on 16 vCPUs (AMD EPYC).", "optB88-vdW single point on a slab in our DFT code, with a search for lower electronic states, 2 runs (64 to 72 atoms): 51 to 67 s each on 16 vCPUs (AMD EPYC).", "RPBE single point on a slab in our DFT code, with a search for lower electronic states, 2 runs (64 to 72 atoms): 42 to 166 s each on 16 vCPUs (AMD EPYC, Intel Xeon).", "searches for saddles and their ends with a learned potential, and not DFT (72 atoms): 26 s on one shared H100.", "rev-vdW-DF2 force constants of an adsorbate by finite differences in our DFT code, 2 runs (72 atoms): 327 to 664 s each on 16 vCPUs (AMD EPYC, Intel Xeon)."]}